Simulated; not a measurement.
{"formula": "Hf7AuC5", "space_group": "Cmcm", "property": "relaxed structure and formation energy", "method": {"name": "r²SCAN", "program": "dft", "known_error": "On alloys and other crystals with few anions or none in our tests, it missed measured formation enthalpies by 0.05 eV per atom and volumes by 1.5% on average. Its competing phases and elements may have used any of our builds. Put on one zero, their energies agreed within 0.13 meV per atom in nine of ten, but about one magnetic run in fifty ended in another state."}, "notes": ["A learned potential took the relaxation's first steps, and DFT finished it. No distortion of lower symmetry was looked for, except any that an order of spins or orbitals brings, so the crystal may be unstable against one.", "The values with spin–orbit coupling rest on a further run, with no atom moved. All the others leave it out.", "The hull is built from a list of measured and predicted phases of these elements, in the same method. Most of those were relaxed by a learned potential and then loosely by DFT, which in a few left the potential's cell as it was.", "In our tests the cohesive energies of 22 transition metals missed by 0.4 eV per atom on average, and a compound carries its elements' errors in proportion.", "The states at the Fermi level are averaged over about 0.1 eV.", "A label such as Hf1 counts that element's sites, in the structure's order.", "The formation energy is relative to hcp Hf, fcc Au and graphite.", "Our list of phases has no other structure of this formula, so none was compared."], "values": {"formation_energy_eV_per_atom": -0.975, "energy_above_hull_meV_per_atom": 0, "cohesive_energy_eV_per_atom": 7.59, "band_gap_eV": 0.0, "states_at_fermi_level_per_eV_per_atom": 0.26, "unenhanced_sommerfeld_coefficient_mJ_per_K2_per_mol_of_atoms": 0.61, "density_g_per_cm3": 13.35, "volume_Å3_per_atom": 14.41, "magnetic_order": "none", "formation_energy_with_spin_orbit_eV_per_atom": -0.985, "band_gap_with_spin_orbit_eV": 0.0, "states_at_fermi_level_with_spin_orbit_per_eV_per_atom": 0.26, "dimensions_of_bonding": 3, "is_polar": false, "nearest_neighbours_Å": {"Hf–C": 2.21, "Hf–Au": 2.7}, "neighbours": {"Hf1": "2 C at 2.35 Å (149° apart), 2 Au at 2.70 Å and 10 Hf (4 at 3.16, 2 at 3.32 and 4 at 3.58 Å) [1 more Au at 3.42 Å]", "Hf2": "5 C (1 at 2.27, 2 at 2.34 and 2 at 2.36 Å), 12 Hf at 3.17 to 3.58 Å and 1 Au at 3.29 Å", "Hf3": "3 C (1 at 2.21 and 2 at 2.24 Å), 2 Au at 2.80 Å and 10 Hf at 3.15 to 3.53 Å", "Hf4": "6 C at 2.31 to 2.38 Å and 12 Hf at 3.15 to 3.34 Å [HfC₆ octahedron]", "Au": "8 Hf (2 at 2.70, 4 at 2.80 and 2 at 3.29 Å)", "C1, C2 and C3": "6 Hf at 2.21 to 2.38 Å"}, "shortest_distances_of_other_pairs_Å": {"Au–Au": 3.32}, "lowest_mixture_of_other_formulas": [{"formula": "Hf6AuC4", "space_group": "Cmcm", "share_of_atoms": 0.846, "formation_energy_eV_per_atom": -0.952, "structure_is_from": "Alexandria"}, {"formula": "HfC", "space_group": "Fm-3m", "share_of_atoms": 0.154, "formation_energy_eV_per_atom": -1.086, "structure_is_from": "the Materials Project"}], "energy_above_that_mixture_meV_per_atom": -3}, "structure": {"cell": {"a": 3.322, "b": 11.094, "c": 20.333}, "sites": [["Hf", "4c", 0, 0.4899, 0.25], ["Hf", "8f", 0, 0.0888, 0.6003], ["Hf", "8f", 0, 0.173, 0.1632], ["Hf", "8f", 0, 0.3636, 0.5329], ["Au", "4c", 0, 0.7985, 0.25], ["C", "4a", 0, 0, 0], ["C", "8f", 0, 0.274, 0.0697], ["C", "8f", 0, 0.4543, 0.6384]], "relaxed_in": "r²SCAN", "before_relaxation": {"source": "a guess, made by putting other elements into another crystal's structure, and relaxing or resizing it with learned potentials", "space_group": "Cmcm", "cell": {"a": 3.322, "b": 11.072, "c": 20.274}, "sites": [["Hf", "4c", 0, 0.4925, 0.25], ["Hf", "8f", 0, 0.0865, 0.6007], ["Hf", "8f", 0, 0.1733, 0.1628], ["Hf", "8f", 0, 0.3627, 0.5328], ["Au", "4c", 0, 0.798, 0.25], ["C", "4a", 0, 0, 0], ["C", "8f", 0, 0.2745, 0.0699], ["C", "8f", 0, 0.4544, 0.6391]]}}, "notes_on_the_results": {"notes": ["Through its 2 to 6 C, each Hf shares edges with 0 to 12 Hf, and corners with 6 to 10 Hf (Hf–C–Hf 87 to 180°). That count leaves out Au.", "The relaxed crystal is itself among the listed phases, one built by analogy with a form of Th₇AuC₅.", "No lower state came from starting with parallel spins."]}, "run_times": {"relaxation_and_ground_state": ["The learned potential PET-MAD, first guess at the structure, which DFT may not use (26 atoms): 16 s on 4 vCPUs (Intel Xeon).", "r²SCAN single point (26 atoms, 40 k-points, spin-polarised): 93 s on 4 vCPUs (Intel Xeon).", "r²SCAN single point, 4 runs (26 atoms): from 15 s (96 k-points, light settings) to 63 s (300 k-points) on 16 vCPUs, summing to 2.4 min.", "r²SCAN relaxation (26 atoms, 96 k-points, 6 steps): 57 s on 16 vCPUs (Intel Xeon).", "r²SCAN single point with band energies (26 atoms, 160 k-points, bands at 146 k-points): 84 s on 16 vCPUs (Intel Xeon).", "r²SCAN single point with density of states (26 atoms, 54 k-points, 432-point k-mesh for the density of states): 47 s on 16 vCPUs (Intel Xeon).", "r²SCAN+SOC single point with density of states (26 atoms, 54 k-points, 432-point k-mesh for the density of states): 3.0 min on 16 vCPUs (Intel Xeon).", "Together these used 2.4 vCPU-hours."]}}